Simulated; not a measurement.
{"formula": "P2Te2O9", "space_group": "Cc", "property": "point defect", "of": {"defect": "interstitial Cu"}, "method": {"name": "r²SCAN supercell at one k-point, searched from several starting structures in PBEsol, corrected for its size, and set against HSE06's band edges", "program": "VASP 6.6.1, with our DFT code for the band edges and the permittivity, and pydefect 0.10.1 for the correction", "known_error": "Twenty-nine levels of Ti to Cu, nearly all in tetrahedral semiconductors, were 0.2 eV from measured ones on average, but both in gaps of over 3.5 eV were 0.8 too high; formation energies were 0.5 eV off for Schottky and Frenkel pairs, nearly all in halides, and a like calculation of neutral oxygen vacancies was 0.8 eV off."}, "notes": ["Charges from +3 to −3 were calculated, in a supercell of 78 atoms whose images lie 10.6 Å apart. There, at one mean-value k-point, away from Γ, VASP relaxed 16 defect structures with PBEsol, and then, with r²SCAN, the best at each charge that the defect held. A relaxation stops, often at its first step in the second functional, once it is predicted to gain under 4 meV more in the first or 8 meV in the second, and that gain is counted. One that runs out of steps may have up to 50 meV left. The size correction (after Kumagai and Oba) uses a static permittivity of 12.9 to 19.0 by axis.", "The band edges are HSE06's, by our DFT code, 5.1 eV apart. Aligned by the mean electrostatic potential, HSE06's valence-band top lies 0.60 eV below r²SCAN's, and its conduction-band bottom 0.32 eV above r²SCAN's, whose gap is 4.15 eV with the supercell's settings. These values leave out spin–orbit coupling, which narrows the ground state's gap by 0.14 eV. Unless it is said below, a deep level stays put while those edges move, so its depth changes by that edge's shift.", "Each charge's spin was chosen at a k-point that splits degenerate levels, and in PBEsol unless another came close there, so a higher one may be the true one. Only its likeliest places were calculated, so a lower one may have been missed. Only the nearest neighbours are listed, so longer bonds may be left out.", "The remaining notes are on the crystal's structure and ground state.", "The gap in r²SCAN is typically 20 to 30% too narrow, by our tests.", "With spin–orbit coupling a gap in r²SCAN is usually too narrow, so it needn't be nearer the real one than the gap without."], "caution": "Some of these results are doubtful; see the notes after them.", "values": {"stable_charges": null, "transition_levels": null, "formation_energy_with_fermi_level_at_valence_band_top_eV": null, "formation_energy_with_fermi_level_in_mid_gap_eV": null}, "structure": {"cell": {"a": 5.373, "b": 13.675, "c": 9.606, "beta": 103.4}, "sites": [["P", "4a", 0, 0.0971, 0], ["P", "4a", 0.0588, 0.1832, 0.5913], ["Te", "4a", 0.0252, 0.4697, 0.0574], ["Te", "4a", 0.256, 0.2104, 0.2947], ["O", "4a", 0.0051, 0.2039, 0.9519], ["O", "4a", 0.0103, 0.1909, 0.4268], ["O", "4a", 0.0411, 0.2831, 0.6618], ["O", "4a", 0.0736, 0.0934, 0.1651], ["O", "4a", 0.1932, 0.0352, 0.9415], ["O", "4a", 0.2297, 0.4455, 0.4416], ["O", "4a", 0.3296, 0.1407, 0.6469], ["O", "4a", 0.3566, 0.3842, 0.1314], ["O", "4a", 0.4754, 0.1082, 0.3872]], "relaxed_in": "r²SCAN", "starting_structure": "a measured one from the Crystallography Open Database"}, "ground_state": {"method": "r²SCAN", "program": "our DFT code", "energy_above_hull_meV_per_atom": 0, "magnetic_order": "none"}, "notes_on_the_results": {"notes": ["The defect's levels aren't settled, since at a charge of +3 a run didn't finish or didn't settle, and at a charge of −3 the whole cell rearranged. Started from the same rearrangement, the perfect supercell gains nothing that matters in PBEsol, so the rearrangement is the defect's own, and reaches too far for this cell.", "The study goes on without counting those runs of the defect, so none of the numbers below is settled. As the Fermi level rises through the gap, the defect's charge goes from +2 to +1, then −1, then −2. (+2/+1) lies 1.66 eV above the valence-band top and 3.41 eV below the conduction-band bottom. (+1/−1) lies 3.64 eV above the valence-band top and 1.43 eV below the conduction-band bottom. It takes more than one electron at once (negative U), and there the charge 0 lies 0.20 eV higher. (−1/−2) lies 4.23 eV above the valence-band top and 0.84 eV below the conduction-band bottom.", "At a charge of +1, it has 5 O at 2.03 to 2.35 Å. At a charge of +2, with one unpaired electron and 71% of the atoms' spin on one Cu, it has 4 O at 1.93 to 2.07 Å. At a charge of −1, it has 3 O at 2.13 to 2.24 Å and 1 Te at 2.36 Å, and one O atom has moved 0.9 Å away from it. At a charge of −2, with one unpaired electron and 61% of the atoms' spin on one Te, it has 2 O at 1.96 to 2.17 Å and 1 Te at 2.34 Å, and one O atom has moved 0.9 Å away from it.", "Formation energy, not settled: 0.97 eV with the Fermi level in mid-gap (−3.22 eV at the valence-band top and −0.20 eV at the conduction-band bottom), under the conditions of growth that favour the defect most, with a chemical potential, counted from the element at 0 K, of −0.19 eV for Cu, in equilibrium with elemental Te, solid Cu₂P₂O₇ from the Materials Project and solid P₂Te₄O₁₃ from the Materials Project. Where the energy is below zero, the defect would form until it had moved the Fermi level.", "At a charge of +2 the defect can capture an electron from the conduction-band bottom, which frees 3.41 eV. Its luminescence isn't settled, since its levels aren't, so these numbers are only for information. The atoms then move, by 3.9 amu^½ Å in mass-weighted distance, and give 0.96 eV to phonons, so the emission peaks at 2.45 eV. Of that relaxation, 0.39 eV is the correction for the cell's size, mostly for the ions' polarisation beyond it. The motion and its forces are only those within the cell. By the forces that set off that motion, the phonons' mean energy is 67 meV, and so the Huang–Rhys factor is 14. That makes the band 0.60 eV wide at half its height in the cold, and 0.64 eV at 300 K. The two states' parabolas cross 1.6 eV up, which is the classical barrier to capture without light. Any error in HSE06's gap passes into these energies.", "At a charge of +3 and −3 at least one starting structure didn't settle, or rearranged the whole cell, and is left out. Where Cu has a partly filled d or f shell, its levels are less sure, since r²SCAN misplaces such a shell.", "These further numbers aren't settled. Another state at a charge of −3 isn't counted, since the whole cell rearranged. If it is counted, then by r²SCAN's own states, at +3, +2, +1, 0, −1, −2 and −3, (−2/−3) lies 0.59 eV below the conduction-band bottom."]}, "run_times": {"this_property": ["Our DFT code, r²SCAN single point (26 atoms, 30 k-points): 17 s on 4 vCPUs (AMD EPYC).", "Our DFT code, HSE06 single point with band energies (26 atoms, 20 k-points, bands at 2 k-points): 90 s on 16 vCPUs (AMD EPYC).", "Our DFT code, r²SCAN single point with band energies (26 atoms, 75 k-points, bands at 4 k-points): 15 s on 16 vCPUs (AMD EPYC).", "Our DFT code, r²SCAN DFPT Γ-point phonons, permittivity and Born charges with their ground state (26 atoms, 30 k-points, further k-points of its own for the field's response): 74 s on 16 vCPUs (AMD EPYC).", "pydefect, finite-size charge corrections, 22 runs: 2 to 4 s each on 4 vCPUs, summing to 53 s.", "Its runs, timed or not, include those on the perfect crystal, and any on an element, but not those behind its hull of competing phases."]}}